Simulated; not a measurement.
{"formula": "C9H11O3N", "space_group": "P1", "property": "Bader charges", "method": {"name": "r²SCAN+rVV10, with Bader's analysis of the density", "program": "our DFT code", "known_error": "In our tests on over 100 crystals, our DFT code's and VASP's mean charges of an element differed by 0.01 e in the median, and by about 0.3 e at most, in perchlorates, where our DFT code's match a calculation with all the electrons."}, "notes": ["Sites are numbered by element in the order of the structure's list, and are given only where an element's atoms differ by 0.05 e or more.", "A Bader charge is not an oxidation state: in a salt it's usually smaller, and in an alloy it also counts how the atoms share the space.", "Our own script averages the atoms' charges, and gives any maximum of the density on a bond between two like atoms of a non-metal or metalloid to those atoms.", "The remaining notes are on the crystal's structure and ground state.", "In a crystal of molecules, the gap in r²SCAN+rVV10 was typically 35 to 45% narrower than by G₀W₀ in our tests."], "structure": {"cell": {"a": 4.741, "b": 6.445, "c": 7.276, "alpha": 92.09, "beta": 105.5, "gamma": 95.79}, "sites": [["C", "1a", 0, 0, 0], ["C", "1a", -0.0072, 0.6215, 0.9376], ["C", "1a", 0.0556, 0.2976, 0.4709], ["C", "1a", 0.0962, 0.0715, 0.2089], ["C", "1a", 0.2876, 0.2108, 0.596], ["C", "1a", 0.321, 0.9828, 0.334], ["C", "1a", 0.4151, 0.0516, 0.5261], ["C", "1a", 0.7282, 0.5585, 0.4318], ["C", "1a", 0.9623, 0.2285, 0.2788], ["H", "1a", 0.1885, 0.0078, 0.9405], ["H", "1a", 0.3051, 0.4054, 0.8146], ["H", "1a", 0.427, 0.8626, 0.2793], ["H", "1a", 0.5965, 0.9879, 0.6231], ["H", "1a", 0.5404, 0.4526, 0.3467], ["H", "1a", 0.6392, 0.7571, 0.9602], ["H", "1a", 0.6534, 0.6611, 0.5265], ["H", "1a", 0.7825, 0.2945, 0.1825], ["H", "1a", 0.8292, 0.6515, 0.3381], ["H", "1a", 0.8454, 0.1014, 0.9215], ["H", "1a", 0.8462, 0.4743, 0.9055], ["O", "1a", 0.2584, 0.6266, 0.9447], ["O", "1a", 0.3925, 0.2807, 0.782], ["O", "1a", 0.9408, 0.4481, 0.5537], ["N", "1a", 0.8558, 0.7857, 0.9628]], "relaxed_in": "r²SCAN+rVV10", "starting_structure": "a measured one from the Crystallography Open Database"}, "values": {"mean_charges_e": {"C": 0.37, "H": 0.15, "O": -1.22, "N": -1.32}, "charges_of_unlike_sites_e": {"C1": 0.35, "C2": 1.52, "C3": 0.53, "C4": -0.01, "C5": 0.56, "C6": -0.04, "C7": -0.01, "C8": 0.45, "C9": -0.03, "H1": 0.08, "H2": 0.64, "H3": 0.05, "H4": 0.05, "H5": 0.05, "H6": 0.5, "H7": 0.05, "H8": 0.06, "H9": 0.04, "H10": 0.05, "H11": 0.1, "O1": -1.27, "O2": -1.23, "O3": -1.17}, "mean_basin_volumes_Å3": {"C": 9.4, "H": 5.6, "O": 16.0, "N": 14.4}}, "ground_state": {"method": "r²SCAN+rVV10", "program": "our DFT code", "energy_above_hull_meV_per_atom": 194, "magnetic_order": "none"}, "run_times": {"this_property": ["Our DFT code, r²SCAN+rVV10 single point with Bader charges (24 atoms, 200 k-points): 33 s on 16 vCPUs (Intel Xeon)."]}}